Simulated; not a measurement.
{"formula": "Gd4GaSbS9", "space_group": "Aea2", "property": "relaxed structure and ground state", "method": {"name": "r²SCAN+D3", "program": "dft", "in_general": "The crystal is relaxed with density functional theory in a plane-wave PAW code, using r²SCAN+D3, with spin. That is r²SCAN, a meta-GGA functional, with the D3(BJ) correction for dispersion forces. DFT starts from a learned potential's guess (PET-MAD or PET-OMat) where that lies near the starting structure, and from the starting structure too where the guess goes far. A few collinear magnetic orders are tried wherever a moment survives, and the relaxation keeps the starting symmetry unless such an order lowers it. All this is at 0 K, for perfectly ordered crystals, without zero-point energy, spin–orbit coupling or a Hubbard U. D3 adds an attraction between pairs of atoms, whose strength goes by their elements and their numbers of neighbours. It is used with Becke–Johnson damping and without its three-body term. D4 has one, but its pair terms differ too, since they depend on charges and have other fitted numbers. In the binding between layers, chains or molecules, that difference outweighed the triples in about half of 38 crystals that we compared. For some elements the pairs' strength can change abruptly with the number of neighbours, which put steps of up to 75 meV per atom in the energies of their measured crystals as we scaled the cells. Such steps turned up with Cr, Mn, Fe, Co, Ni, Ge, Mo, Tc, Ru, Pd, In, Sn, W, Re, Tl and Pb, though seldom with some of them."}, "caution": "Some of these results are doubtful; see the notes after them.", "values": {"volume_Å3_per_atom": 22.06, "density_g_per_cm3": 5.57, "formation_energy_eV_per_atom": -1.815, "band_gap_eV": 2.47, "least_direct_gap_eV": 2.56, "magnetic_order": "antiferromagnetic", "net_spin_moment_μB_per_formula_unit": 0.0, "largest_atomic_spin_moment_μB": 6.97}, "structure": {"cell": {"a": 13.531, "b": 13.881, "c": 14.093}, "sites": [["Gd", "8b", 0.1006, 0.1722, 0], ["Gd", "8b", 0.1035, 0.1101, 0.4492], ["Gd", "8b", 0.1833, 0.1664, 0.7174], ["Gd", "8b", 0.186, 0.3907, 0.4904], ["Ga", "8b", 0.0914, 0.3954, 0.2266], ["Sb", "8b", 0.114, 0.4211, 0.7604], ["S", "4a", 0, 0, 0.0074], ["S", "4a", 0, 0, 0.6346], ["S", "8b", 0.009, 0.1935, 0.8208], ["S", "8b", 0.0681, 0.2529, 0.575], ["S", "8b", 0.0808, 0.0944, 0.2512], ["S", "8b", 0.1001, 0.4092, 0.9337], ["S", "8b", 0.1894, 0.3022, 0.1318], ["S", "8b", 0.1977, 0.4879, 0.3144], ["S", "8b", 0.2446, 0.2333, 0.3848], ["S", "8b", 0.248, 0.0575, 0.07]], "relaxed_in": "r²SCAN+D3", "starting_structure": "a measured one from the Crystallography Open Database", "before_relaxation": {"space_group": "Aea2", "cell": {"a": 13.573, "b": 13.896, "c": 14.098}, "sites": [["Gd", "8b", 0.101, 0.172, 0], ["Gd", "8b", 0.1039, 0.1115, 0.4466], ["Gd", "8b", 0.1817, 0.1657, 0.7164], ["Gd", "8b", 0.1859, 0.3907, 0.4893], ["Ga", "8b", 0.0923, 0.3948, 0.2267], ["Sb", "8b", 0.1127, 0.4204, 0.7597], ["S", "4a", 0, 0, 0.0077], ["S", "4a", 0, 0, 0.6365], ["S", "8b", 0.0072, 0.1948, 0.8212], ["S", "8b", 0.0677, 0.253, 0.5746], ["S", "8b", 0.0815, 0.0936, 0.2481], ["S", "8b", 0.0994, 0.41, 0.9325], ["S", "8b", 0.19, 0.3021, 0.1313], ["S", "8b", 0.1973, 0.4885, 0.314], ["S", "8b", 0.2459, 0.2342, 0.3832], ["S", "8b", 0.249, 0.0572, 0.0691]]}}, "measured": ["Measured at an unlisted temperature: a = 13.573 Å, b = 13.896 Å and c = 14.098 Å (Chen et al., Journal of the American Chemical Society, 2011; COD 4105841). The relaxed volume is 0.5% smaller. In the measured cell, the relaxed fractional coordinates put every atom within 0.04 Å of its measured place."], "notes_on_the_results": {"notes": ["Relaxed Gd₄GaSbS₉: space group Aea2, 60 atoms in the primitive cell, 22.06 Å³ per atom, 5.57 g/cm³", "Neighbours: Gd1 has 7 S (6 at 2.72 to 2.85 and 1 at 3.42 Å) [1 more S at 3.71 Å]. Gd2 has 9 S (6 at 2.70 to 2.82 and 3 at 3.34 to 3.71 Å). Gd3 has 8 S (6 at 2.72 to 2.84 and 2 at 3.38 to 3.58 Å). Gd4 has 7 S at 2.71 to 3.01 Å [1 more S at 3.75 Å]. Ga has 4 S at 2.27 to 2.31 Å [GaS₄ tetrahedron, angles 106 to 112°]. Sb has 4 S (2 at 2.45, 1 at 2.65 and 1 at 2.82 Å) [SbS₄, all to one side, with angles of 80 to 160°]. S1 has 4 Gd (2 at 2.75 and 2 at 2.95 Å). S2 has 2 Ga at 2.31 Å (112° apart) and 4 Gd (2 at 3.34 and 2 at 3.58 Å). S3 has 1 Ga at 2.27 Å and 3 Gd (1 at 2.80, 1 at 2.83 and 1 at 3.61 Å). S4, S9 and S10 have 4 Gd at 2.70 to 2.81 Å. S5 has 2 Sb at 2.45 and 2.65 Å and 2 Gd at 2.82 and 3.38 Å. S6 has 1 Sb at 2.45 Å and 4 Gd (3 at 2.78 to 3.01 and 1 at 3.42 Å). S7 has 1 Ga at 2.28 Å and 3 Gd (1 at 2.82, 1 at 2.85 and 1 at 2.89 Å). S8 has 1 Ga at 2.29 Å, 1 Sb at 2.82 Å and 2 Gd at 2.83 and 2.84 Å. The shortest Gd–Sb distance is 3.71 Å, Sb–Sb 3.78 Å, Ga–Ga 3.81 Å, Gd–Ga 3.82 Å and Gd–Gd 3.98 Å.", "Formation energy: −1.815 eV per atom, from ferromagnetic hcp Gd (space group P6_3/mmc), α-Ga (space group Cmce), rhombohedral Sb (space group R-3m) and orthorhombic S₈ (space group Fddd).", "Magnetism: undecided, since the lowest states are too close to rank with confidence. One has a net moment of 7.0 μB per formula unit, and the results here are for another, which is antiferromagnetic, with no net moment. Spins are opposed in all of the Gd1–Gd4 pairs at 3.98 Å and in all of the Gd2–Gd3 pairs at 4.01 Å. The pairs that S bridges at over 140° are Gd–S–Gd at 5.26 to 6.78 Å (142 to 176°), all opposed; and Gd–S–Gd at 5.43 Å (147°) and 6.64 Å (147°), all parallel. The moments within atomic spheres, whose radii are about 0.4 of each atom's shortest bond and so grow with it, are Gd1 ±6.97, Gd2 ±6.96, Gd3 ±6.97, Gd4 ±6.97 μB.", "This is the lowest state found from 65 collinear starts. On the structure relaxed from parallel spins, rougher runs with fewer k-points give the states these energies in meV per Gd, by the share of pairs that are opposed: all of Gd1–Gd4 at 3.98 Å, all of Gd2–Gd3 at 4.01 Å, none of Gd1–Gd4 at 4.08 Å, all of Gd1–Gd3 at 4.14 Å, none of Gd3–Gd4 at 5.26 Å, all at 5.29 Å and all of Gd1–Gd3 at 5.40 Å, −2.2; this order (all of Gd1–Gd4 at 3.98 Å, all of Gd2–Gd3 at 4.01 Å, none of Gd1–Gd4 at 4.08 Å, none of Gd1–Gd3 at 4.14 Å, all of Gd3–Gd4 at 5.26 Å, all at 5.29 Å and all of Gd1–Gd3 at 5.40 Å), −2.1; none of Gd1–Gd4 at 3.98 Å, all of Gd2–Gd3 at 4.01 Å, all of Gd1–Gd4 at 4.08 Å, none of Gd1–Gd3 at 4.14 Å, all of Gd3–Gd4 at 5.26 Å, all at 5.29 Å and all of Gd1–Gd3 at 5.40 Å, −2.1; parallel, 0. With the full k-points, and relaxed only where that promised a gain, this state lies 2.1 meV per Gd below parallel spins. Relaxing this order promised next to no gain, so its structure is the one to which the parallel start relaxed. The order that is lowest in the list has no final run to set against this one, so the pattern of the opposed spins is in doubt. The list leaves out further states, from −2.0 up.", "Band gap (r²SCAN+D3): 2.47 eV, indirect, from a point near k = (0.35, 0.03, 0) to the zone-boundary point k = (0, 0, 1). The least direct gap is 2.56 eV, at the zone-boundary point k = (0, 0, 1). Here k is in the reciprocal axes of the conventional cell."], "on_the_method": {"caveats": ["Relaxing this order promised next to no gain, so its structure is the one to which the parallel start relaxed. The order that is lowest in the list has no final run to set against this one, so the pattern of the opposed spins is in doubt."]}}, "run_times": {"this_calculation": ["The learned potential PET-OMat, first guess at the structure, which DFT may not use (60 atoms): 10 s on 4 vCPUs (Intel Xeon).", "r²SCAN+D3 single point, 70 runs (spin-polarised): from 13 s (60 atoms, 4 k-points, light settings) to 2.4 min (60 atoms, 8 k-points) on 16 vCPUs, summing to 34 min.", "r²SCAN+D3 relaxation (60 atoms, 8 k-points, spin-polarised, 6 steps): 89 s on 16 vCPUs (AMD EPYC).", "r²SCAN+D3 single point with band energies, 3 runs (60 atoms, 32 k-points, spin-polarised): from 5.6 min (bands at 33 k-points) to 6.7 min (bands at 41 k-points) on 16 vCPUs (Intel Xeon), summing to 18 min.", "s-dftd3, D3 dispersion energies at several volumes (60 atoms): 1 s on 4 vCPUs (Intel Xeon).", "Together these used 14 vCPU-hours."]}}